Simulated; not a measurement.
{"formula": "NbFeAl2", "space_group": "P4/mmm", "property": "plasma frequency and Fermi velocity", "method": {"name": "r²SCAN", "program": "The DFT code and BoltzTraP2 26.3.1", "known_error": "In our tests on 28 metals, its plasma frequencies missed the measured ones by 13% in the median and were mostly too high, most of all in the magnets Fe and FeSn, at 1.7 and 2.6 times the measured."}, "notes": ["BoltzTraP2 interpolated the bands from 2856 irreducible k-points. The sums over the Fermi surface are at 300 K, without spin–orbit coupling. The plasma frequency is Drude's, unscreened. All electrons are taken to have one mean free path λ, which isn't calculated. Correlations that make electrons heavier are left out.", "These are the figures of the magnetic order that is given, and can change much with that order.", "The remaining notes are on the crystal's structure and ground state.", "r²SCAN puts the magnetic metals Cr, Fe and Co too low in energy beside many of their compounds, so one that has been made can seem unstable, most of all where that element is among its competing phases.", "r²SCAN can give a metal moments that are too large, or that the real one lacks, and can choose the wrong order."], "structure": {"cell": {"a": 2.89, "c": 6.821}, "sites": [["Nb", "1a", 0, 0, 0], ["Fe", "1b", 0, 0, 0.5], ["Al", "2h", 0.5, 0.5, 0.2995]], "relaxed_in": "r²SCAN", "starting_structure": "a calculated one from the Alexandria database"}, "values": {"plasma_frequency_eV": 3.86, "rms_fermi_velocity_1e5_m_per_s": 4.06, "resistivity_times_mean_free_path_1e-16_ohm_m2": 15.6, "lowest_plasma_frequency_eV": 2.91, "highest_plasma_frequency_eV": 4.26, "resistivity_times_mean_free_path_along_best_axis_1e-16_ohm_m2": 13.2, "resistivity_times_mean_free_path_along_worst_axis_1e-16_ohm_m2": 24.7}, "ground_state": {"method": "r²SCAN", "program": "dft", "energy_above_hull_meV_per_atom": 103, "magnetic_order": "antiferromagnetic"}, "notes_on_the_results": {"notes": ["The plasma frequency is 4.26 eV in the ab plane and 2.91 along c, with a root mean square of 3.86. On their own k-mesh, these sums have 0.49 states per eV and atom at the Fermi level.", "The resistivity times λ is 13.2 × 10⁻¹⁶ Ω m² in the ab plane and 24.7 along c, with a harmonic mean of 15.6."]}, "run_times": {"this_property": ["r²SCAN single point with band energies, 12 runs (8 atoms, 720 k-points, spin-polarised): from 11 s (bands at 75 k-points) to 24 s (bands at 320 k-points) on 16 vCPUs, summing to 3.0 min.", "BoltzTraP2, band interpolation and Boltzmann transport, 5 runs (8 atoms, 14 bands): from 5 s (75 irreducible k-points) to 75 s (2,856 irreducible k-points) on 4 vCPUs (AMD EPYC), summing to 1.8 min.", "Together these used 54 vCPU-minutes."]}}